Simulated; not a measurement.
{"kind": "a ferroelectric domain wall in a random alloy", "material": "Hf₀.₈₇₅Ti₀.₁₂₅O₂", "phase": "the polar orthorhombic phase (Pca2₁), with its long axis a, its polar and spacer layers of oxygen stacked along b, and its polar axis c. Its non-polar parent is taken as the cubic fluorite", "condition": "on its own relaxed lattice", "wall": "180° wall on (010), with the tetragonal pattern reversed and the polar layers in register, which is locally Pbca", "domains": "B is A under the operation (a,b,−c) about a cation's site of the cubic fluorite. The tetragonal pattern is the oxygen columns' alternating shift along a.", "route": "As the wall moves, the threefold oxygens pass through the cations' plane, into the next tetrahedron along c. A layer that is half switched shears towards the monoclinic phase, and isn't counted as a form of this wall.", "method": "Plane-wave PAW DFT at 0 K, with no applied field and no zero-point energy, in the DFT code, whose builds are named with the runs below. The main method is r²SCAN+rVV10, on whose forces the structures were relaxed. The periodic cell has 168 sites and two walls, and is 35 Å long. It holds one random arrangement (number 1), with the guests spread evenly over the planes, and its lattice is the single domain's, relaxed in the host's shape. The wall's energy is the mean of four walls, from two cells in which the domains have changed places, so that the alloy's local preference for either domain cancels. One wall was then put at four places, 5.0 Å apart, which climbing elastic bands join. The learned potential PET-MAD proposed starts and steps. It relaxed 6 shaken copies of each single domain, 11 of each place of the wall and several starting paths for each band, and DFT tried the lowest. A copy of a single domain in which a row had reversed wasn't counted, though in a rich alloy one can be lower. The values in r²SCAN, PBEsol, LDA and HSE06 are single points on the main method's structures, stretched as each one's lattice of the pure host is, which tend to agree better than separate relaxations would. In a rich alloy the pure host's stretch leaves the other methods under stress. The DFT code's energies are on a shifted 2×2×1 k-mesh, at a cutoff of 540 eV (510 in HSE06). Its search for lower electronic states was on for each of those points, which were closed shells, without spin.", "numerical_checks": "One arrangement in a small cell is only a sample. Along one series of AlScN the wall's energy strayed from a smooth trend by up to about 20%. Barriers hold only for the cell that is named, since in AlN eight lone defects' effects on one changed by 100% of their mean size, on average, in a cell of twice the area.", "series": ["The 180° wall on (010), with the tetragonal pattern reversed and the polar layers in register, which is locally Pbca, moving so that the threefold oxygens pass through the cations' plane, into the next tetrahedron along c, in HfO₂ alloyed with Ti, in arrangement 1, changing the share of its Hf that is replaced", "The 180° wall on (010), with the tetragonal pattern reversed and the polar layers in register, which is locally Pbca, moving so that the threefold oxygens pass through the cations' plane, into the next tetrahedron along c, in HfO₂ with about 12% of its Hf replaced, in arrangement 1, changing the guests"], "lab_check": "No measured wall energy, barrier or binding energy was found for HfO₂ or ZrO₂, so these values are unchecked. Of the first twelve 180° walls calculated in Hf₀.₅Zr₀.₅O₂, the main method's lowest is the one that is locally Pbca, which is the one that has been imaged (PMC8814215). That is a weak test, since earlier calculations agree. A preprint's line scans find more La at two of HfO₂'s walls than in the domains (arXiv:2603.15041), and our mark, set beforehand, was that La paired with a vacancy binds by over 0.05 eV at more than half of the walls. It does so at four of the six that were calculated, one of them by only 0.07 eV, and the other two give no binding, since the vacancy hops. That too is weak, as it tests only a sign, and our rule for telling a hop was settled after those runs.", "wall_energy_mJ_per_m2": {"r²SCAN+rVV10": -24, "r²SCAN": -11, "PBEsol": -17, "LDA": -27, "HSE06": -2}, "mean_barrier_of_the_three_steps_in_both_directions_mJ_per_m2": {"r²SCAN+rVV10": 222, "r²SCAN": 230, "PBEsol": 215, "LDA": 226, "HSE06": 251}, "agreement": "The methods agree on the sign of the wall's energy, and span 93% of the largest value. The methods agree on the sign of the mean barrier to one step of the wall, and span 14% of the largest value.", "frame": "The wall lies in the xy plane, with the domain A above it and B below, and a step moves it upwards, so that B grows. From the non-polar parent, A's cations are shifted against its anions towards +x, and B's towards −x, and at a 90° wall both towards +z as well. A row is a line of atoms along x.", "steps": [{"band": 1, "cations_beside_the_oxygens_that_move": {"Hf": 7, "Ti": 1}, "barrier_upwards_and_downwards_eV": {"r²SCAN+rVV10": [0.765, 0.744], "r²SCAN": [0.801, 0.792], "PBEsol": [0.748, 0.72], "LDA": [0.769, 0.724], "HSE06": [0.873, 0.875]}}, {"band": 2, "cations_beside_the_oxygens_that_move": {"Hf": 7, "Ti": 1}, "barrier_upwards_and_downwards_eV": {"r²SCAN+rVV10": [0.715, 0.73], "r²SCAN": [0.744, 0.754], "PBEsol": [0.689, 0.707], "LDA": [0.716, 0.741], "HSE06": [0.811, 0.815]}}, {"band": 3, "cations_beside_the_oxygens_that_move": {"Hf": 7, "Ti": 1}, "barrier_upwards_and_downwards_eV": {"r²SCAN+rVV10": [0.688, 0.696], "r²SCAN": [0.719, 0.726], "PBEsol": [0.665, 0.674], "LDA": [0.687, 0.697], "HSE06": [0.785, 0.789]}}], "in_r²SCAN+rVV10": {"lattice_Å": {"a": 5.211, "b": 4.979, "c": 5.015}, "shift_between_the_domains_as_a_share_of_the_pure_host's": 1.002, "wall's_area_in_the_cell_Å2": 52.3, "pure_host's_wall_energy_mJ_per_m2": -39, "bonds_and_charges": {"about": "An ion's neighbours are the counter-ions within 1.27 times the mean of its three shortest bonds.", "in_a_single_domain": {"O": {"least_and_most_Bader_charge": [-1.37, -1.26]}, "Hf": {"ions_by_number_of_neighbours": {"7": 49}, "shortest_mean_longest_bond_Å": [2.0, 2.14, 2.302], "least_and_most_Bader_charge": [2.72, 2.74]}, "Ti": {"ions_by_number_of_neighbours": {"7": 7}, "shortest_mean_longest_bond_Å": [1.86, 2.073, 2.442], "least_and_most_Bader_charge": [2.36, 2.37]}}, "within_2.9_Å_of_the_walls": {"O": {"least_and_most_Bader_charge": [-1.38, -1.27]}, "Hf": {"ions_by_number_of_neighbours": {"7": 16}, "shortest_mean_longest_bond_Å": [2.004, 2.14, 2.242], "least_and_most_Bader_charge": [2.73, 2.73]}}}, "about_the_shift_between_the_domains": "It's the oxygens' travel on this route, which grows as the polar distortion weakens."}, "gap_on_the_k-mesh,_which_misses_Γ,_in_a_single_domain_and_with_the_walls_eV": {"r²SCAN+rVV10": [3.39, 3.38], "HSE06": [4.64, 4.63]}, "structure_in_r²SCAN+rVV10": {"about": "The atoms within 2.9 Å of the plane where the domains were joined, in Å.", "cell": [[5.015, 5.211, 0.0], [-5.015, 5.211, 0.0], [0.048, -0.011, 34.787]], "atoms": ["O -0.649 1.932 -2.107", "O -3.121 5.843 -2.214", "O -0.711 4.560 -2.889", "O 1.818 3.277 -2.875", "O -0.617 7.187 -2.078", "O -3.165 0.675 -2.122", "O -5.715 4.530 -2.837", "Hf -0.012 0.159 -1.154", "Hf 2.513 2.425 -1.192", "Hf -0.014 5.379 -1.187", "Hf -2.511 2.433 -1.183", "O 1.256 1.350 0.165", "O -1.264 6.449 0.228", "O 1.217 3.843 -0.235", "O 3.707 3.954 -0.175", "O 1.253 6.576 0.223", "O -1.263 1.243 0.217", "O -3.803 3.848 -0.248", "O -1.295 3.960 -0.231", "Hf -0.031 2.777 1.136", "Hf -2.551 5.032 1.144", "Hf -0.046 7.973 1.146", "Hf 2.446 5.041 1.161", "O 0.673 1.960 2.866", "O -1.951 5.918 2.882", "O 0.572 4.571 2.076", "O 3.062 3.239 2.217", "O 0.628 7.153 2.859", "O -1.879 0.679 2.855", "O -4.425 4.550 2.073", "O -1.884 3.287 2.112"]}, "run_times": ["r²SCAN+rVV10 relaxation of the unit cell, with starts or steps proposed by the learned potential PET-MAD, and its Berry phases (12 atoms): 73 s on 8 vCPUs (AMD EPYC).", "r²SCAN+rVV10 relaxations and elastic bands of a clean wall in the DFT code, with starts or steps proposed by the learned potential PET-MAD (84 atoms): 2,595 s on 8 vCPUs (AMD EPYC).", "r²SCAN+rVV10 single points, with a search for lower electronic states (84 atoms): 558 s on 8 vCPUs (AMD EPYC).", "r²SCAN+rVV10 relaxations of the alloy's two single domains, in the DFT code, with starts or steps proposed by the learned potential PET-MAD (168 atoms): 679 s on 16 vCPUs (Intel Xeon).", "r²SCAN+rVV10 relaxations of the alloy with the wall at one place, in the DFT code, with starts or steps proposed by the learned potential PET-MAD, 5 runs (168 atoms): 186 to 467 s each on 16 vCPUs (AMD EPYC, Intel Xeon).", "r²SCAN+rVV10 elastic bands of one step of the wall, in the DFT code, with starts or steps proposed by the learned potential PET-MAD, 3 runs (168 atoms): 1,313 to 2,177 s each on 16 vCPUs (AMD EPYC, Intel Xeon).", "r²SCAN+rVV10 single points, with a search for lower electronic states (168 atoms): 2,412 s on 16 vCPUs (Intel Xeon).", "r²SCAN relaxation of the unit cell, with starts or steps proposed by the learned potential PET-MAD, and its Berry phases (12 atoms): 61 s on 8 vCPUs (AMD EPYC).", "r²SCAN single points, with a search for lower electronic states (168 atoms): 2,559 s on 16 vCPUs (Intel Xeon).", "PBEsol relaxation of the unit cell, with starts or steps proposed by the learned potential PET-MAD, and its Berry phases (12 atoms): 63 s on 8 vCPUs (AMD EPYC).", "PBEsol single points, with a search for lower electronic states (168 atoms): 388 s on 16 vCPUs (AMD EPYC).", "LDA relaxation of the unit cell, with starts or steps proposed by the learned potential PET-MAD, and its Berry phases (12 atoms): 55 s on 8 vCPUs (AMD EPYC).", "LDA single points, with a search for lower electronic states (168 atoms): 757 s on 16 vCPUs (Intel Xeon).", "HSE06 relaxation of the unit cell, with starts or steps proposed by the learned potential PET-MAD (12 atoms): 63 s on 8 vCPUs (AMD EPYC).", "HSE06 single points, with a search for lower electronic states (168 atoms): 9,204 s on 16 vCPUs (AMD EPYC)."]}